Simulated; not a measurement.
{"formula": "Cu3AsO4", "space_group": "I-42m", "property": "phonon spectrum", "method": {"name": "harmonic phonons by finite displacements in r²SCAN", "program": "Our DFT code for the forces and phonopy 4.13 for the interpolation, with our own scripts for the force constants and sums", "known_error": "In our tests of r²SCAN, 11 of 136 crystals with a measured structure had an imaginary mode, and in 7 crystals whose lowest mode was at 20i to 73i cm⁻¹, VASP's lay within 9 cm⁻¹ of it."}, "notes": ["The force constants are from frozen waves at 10 distinct wavevectors, on a superlattice that is at least 12 Å across.", "The electrons are smeared by 0.15 eV, which weakens any anomaly that comes from the Fermi surface.", "The zone's boundary is listed only where a wave doubles the cell.", "In a metal an imaginary mode can depend on the functional: in our test on a compound without moments, one of about 70i cm⁻¹ in r²SCAN was a real 75 in PBEsol.", "The k-points can move a metal's low modes far: in our tests a denser mesh raised one by half in one metal, and made a large imaginary one real in another.", "The dispersion's lines are in the reciprocal axes of the conventional cell, and run from Γ up to the wave that doubles the primitive cell. A point with * is interpolated, which is least sure for the lowest branches, and can make a real mode imaginary.", "A negative frequency is an imaginary one.", "Wavevectors q are in the reciprocal axes of the conventional cell.", "The remaining notes are on the crystal's structure and ground state.", "r²SCAN binds monovalent Cu in oxides too weakly against divalent Cu and the metal, by about 0.1 eV for each Cu atom in our test against measurement. So it makes Cu₂O unstable against CuO and Cu, though the real one is stable.", "r²SCAN puts Cu's and Ag's filled d levels too high, so such a compound's gap is typically 0.8 to 1.5 eV too narrow, and can close."], "caution": "Some of these results are doubtful; see the notes after them.", "structure": {"cell": {"a": 4.576, "c": 9.147}, "sites": [["Cu", "2a", 0, 0, 0], ["Cu", "4d", 0, 0.5, 0.25], ["As", "2b", 0, 0, 0.5], ["O", "8i", 0.2169, 0.2169, 0.3911]], "relaxed_in": "r²SCAN", "starting_structure": "a calculated one from the Open Quantum Materials Database"}, "values": {"has_imaginary_modes": true, "most_imaginary_frequency_cm-1": -95, "most_imaginary_at": "Γ", "highest_frequency_cm-1": 723, "optical_frequencies_at_gamma_cm-1": [-95, -62, -62, -45, -45, 83, 141, 141, 174, 288, 288, 315, 319, 325, 325, 386, 393, 635, 695, 695, 702], "frequencies_at_zone_boundary_cm-1": {"q = (1/2, 0, 1/2)": [-88, -56, -53, -37, -30, 47, 91, 98, 133, 145, 173, 189, 198, 268, 304, 341, 353, 360, 362, 369, 617, 698, 699, 715], "q = (0, 0, 1)": [-86, -55, -55, -31, -31, 54, 68, 68, 140, 168, 177, 177, 265, 265, 313, 325, 329, 329, 368, 392, 616, 698, 698, 723], "q = (1/2, 1/2, 0)": [-86, -50, -35, -33, 35, 42, 69, 86, 94, 184, 200, 202, 214, 262, 287, 319, 320, 355, 378, 380, 625, 703, 704, 706]}, "dispersion_cm-1": {"(ζ, 0, 0)": {"ζ = 0": [-95, -62, -62, -45, -45, 0, 0, 0, 83, 141, 141, 174, 288, 288, 315, 319, 325, 325, 386, 393, 635, 695, 695, 702], "ζ = 1/4*": [-89, -62, -55, -50, -32, 52, 61, 71, 93, 142, 164, 172, 238, 294, 296, 332, 333, 346, 380, 385, 626, 697, 699, 705], "ζ = 1/2": [-89, -60, -56, -38, 9, 73, 76, 99, 132, 132, 176, 189, 198, 273, 300, 341, 353, 358, 364, 370, 617, 695, 705, 713], "ζ = 3/4*": [-89, -57, -46, -46, -11, 55, 78, 82, 136, 160, 174, 188, 233, 280, 288, 335, 340, 349, 365, 383, 615, 696, 706, 717], "ζ = 1": [-86, -55, -55, -31, -31, 54, 68, 68, 140, 168, 177, 177, 265, 265, 313, 325, 329, 329, 368, 392, 616, 698, 698, 723]}, "(ζ, ζ, 0)": {"ζ = 0": [-95, -62, -62, -45, -45, 0, 0, 0, 83, 141, 141, 174, 288, 288, 315, 319, 325, 325, 386, 393, 635, 695, 695, 702], "ζ = 1/8*": [-91, -60, -59, -52, -41, 9, 49, 72, 81, 145, 150, 173, 267, 283, 301, 327, 335, 336, 383, 389, 630, 696, 700, 701], "ζ = 1/4": [-85, -62, -51, -36, -27, 25, 77, 78, 117, 153, 171, 177, 250, 265, 278, 335, 343, 352, 373, 382, 623, 698, 699, 708], "ζ = 3/8*": [-85, -57, -39, -36, 33, 47, 72, 90, 96, 184, 187, 193, 232, 262, 266, 326, 341, 354, 375, 378, 623, 699, 702, 710], "ζ = 1/2": [-86, -50, -35, -33, 35, 42, 69, 86, 94, 184, 200, 202, 214, 262, 287, 319, 320, 355, 378, 380, 625, 703, 704, 706]}, "(0, 0, ζ)": {"ζ = 0": [-95, -62, -62, -45, -45, 0, 0, 0, 83, 141, 141, 174, 288, 288, 315, 319, 325, 325, 386, 393, 635, 695, 695, 702], "ζ = 1/4*": [-94, -62, -62, -49, -49, 39, 39, 45, 80, 145, 145, 175, 285, 285, 316, 318, 326, 326, 384, 393, 632, 696, 696, 706], "ζ = 1/2": [-90, -58, -58, -48, -48, 59, 59, 71, 89, 157, 157, 176, 278, 278, 316, 319, 327, 327, 378, 393, 625, 697, 697, 714], "ζ = 3/4*": [-87, -55, -55, -38, -38, 60, 66, 66, 124, 171, 171, 173, 269, 269, 314, 323, 329, 329, 371, 393, 618, 697, 697, 720], "ζ = 1": [-86, -55, -55, -31, -31, 54, 68, 68, 140, 168, 177, 177, 265, 265, 313, 325, 329, 329, 368, 392, 616, 698, 698, 723]}}, "density_of_states": {"bin_width_cm-1": 40, "percent_of_modes": [2, 8, 6, 3, 10, 3, 5, 4, 12, 8, 0, 0, 0, 0, 0, 4, 0, 12, 0], "percent_imaginary": 19.5}, "mean_frequency_cm-1": null, "zero_point_energy_meV_per_atom": null, "vibrational_entropy_J_per_K_mol_atoms": null, "isochoric_heat_capacity_J_per_K_mol_atoms": null}, "ground_state": {"method": "r²SCAN", "program": "our DFT code", "energy_above_hull_meV_per_atom": 157, "magnetic_order": "none"}, "notes_on_the_results": {"notes": ["The imaginary modes weren't calculated again with more k-points, although too few can make one where the bands are steep.", "There are imaginary modes at 10 of the 10 wavevectors that were calculated. The lowest calculated mode is 95i cm⁻¹ at Γ. It has 80% of its kinetic energy on Cu and 14% on As, and moves the atoms mostly along c. Cu moves furthest. So the crystal, as calculated, would distort at 0 K, unless zero-point motion prevents it. Heat can make such a structure stable, which harmonic phonons can't show.", "The sums over the modes don't count as values, since they need every mode to be real. With every imaginary mode, which is 19.5% of all, taken as a real one of the same size, the sums over the zone give a mean frequency of 267 cm⁻¹, a zero-point energy of 49.6 meV per atom, and at 298 K an entropy of 31.4 and a heat capacity of 20.8 J/(K·mol of atoms). The lowest gap in the spectrum runs from 393 to 615 cm⁻¹.", "It's calculated as a metal, without LO–TO splitting, so if the real crystal has a gap, the top of each band of modes may be too low."]}, "run_times": {"this_property": ["Our DFT code, r²SCAN single point (8 atoms, 1,024 k-points): 29 s on 4 vCPUs (AMD EPYC).", "Our DFT code, r²SCAN single point, 14 runs: from 18 s (8 atoms, 1,024 k-points) to 48 s (16 atoms, 512 k-points) on 16 vCPUs (AMD EPYC), summing to 6.3 min.", "Our DFT code, r²SCAN single point, 63 runs: from 25 s (16 atoms, 512 k-points) to 3.8 min (32 atoms, 256 k-points) on 16 vCPUs, summing to 1.9 h.", "phonopy, phonon spectrum and thermal properties from given force constants (8 atoms): 2 s on 4 vCPUs (Intel Xeon).", "phonopy, phonon density of states from given force constants (8 atoms): 2 s on 4 vCPUs (Intel Xeon).", "phonopy, phonon dispersion from given force constants (8 atoms): 1 s on 4 vCPUs (Intel Xeon).", "Together these used 33 vCPU-hours."]}}